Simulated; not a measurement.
{"formula": "K2BaOsO5", "space_group": "Immm", "property": "altermagnetism and spin splitting", "method": {"name": "r²SCAN", "program": "dft", "known_error": "Its classing of a given order agreed with a second analysis for all 137 antiferromagnets in our tests, so it is as sure as the calculated order and structure."}, "notes": ["The values leave out spin–orbit coupling.", "The remaining notes are on the crystal's structure and ground state.", "The magnetic orders were compared without spin–orbit coupling, which is strong on Os, and can change which is lowest.", "r²SCAN can choose the wrong magnetic order, or give one to a crystal that really has none."], "caution": "The crystal's structure or ground state is in some doubt; see the notes after the results.", "structure": {"cell": {"a": 3.883, "b": 5.896, "c": 12.534}, "sites": [["K", "4i", 0, 0, 0.2812], ["Ba", "2b", 0, 0.5, 0.5], ["Os", "2d", 0.5, 0, 0.5], ["O", "2c", 0.5, 0.5, 0], ["O", "8l", 0, 0.2688, 0.1069]], "relaxed_in": "r²SCAN", "starting_structure": "a calculated one from the Alexandria database"}, "values": {"is_altermagnet": false, "largest_spin_moment_within_a_sphere_μB": 0.73}, "ground_state": {"method": "r²SCAN", "program": "dft", "energy_above_hull_meV_per_atom": 0, "magnetic_order": "antiferromagnetic"}, "notes_on_the_results": {"notes": ["In the calculated order, spins are opposed in all of the Os–Os pairs at 3.88 Å. The real crystal's pattern can be another.", "It isn't an altermagnet, since a translation takes one spin's atoms to the other's, which makes the two spins' bands the same at every k-point. None of the orders that were searched is one.", "The remaining notes are on the crystal's structure and ground state.", "Without a U, the gap in r²SCAN of a compound with moments on an open d shell can be several times too narrow."]}}